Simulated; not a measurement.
{"step": "Ni(acac)2* + O* → Ni(CH3C(O)CHC(CH2)O)(acac)* + OH*", "abbreviations": {"acac": "acetylacetonate, C5H7O2"}, "face": "Ni(111)", "about": "Part of a network of reactions for the thermal atomic layer deposition of Ni on itself. The slab was cut from the crystal at rev-vdW-DF2's lattice (a = 3.497 Å), and is 6.1 Å thick, with its lowest 50% of atoms held. It's a magnet in rev-vdW-DF2, with up to 0.7 μB on an atom, and the learned potentials that proposed its structures take no spin. In rev-vdW-DF2's tests of this slab with Cl, CO and an adatom, a finer k-mesh than the energies' moved an energy of adsorption by up to 0.01 eV (0.8%), a wider cell (where the site was the same) by 0.007 eV (0.4%), and more held layers by 0.01 eV (0.6%), where the percentages are of those energies' mean size. r²SCAN+rVV10 makes the clean slab a stronger magnet than rev-vdW-DF2 does (0.81 μB an atom against 0.65), and can stand apart on it: counted from CH₄ and H₂, it puts a C atom 0.48 eV higher, against at most 0.13 on the pure metals without spin.", "method": "Plane-wave PAW DFT in our DFT code. rev-vdW-DF2 made the structures and vibrations, from starts that learned potentials proposed, and r²SCAN+rVV10, optB88-vdW and RPBE are single points on those structures. optB88-vdW is close kin to rev-vdW-DF2, so their agreement shows little, and RPBE has no dispersion, so it binds large fragments too weakly. A star marks what is adsorbed. Each fragment is alone in its cell on a clean face, where a film that grows is crowded and rough. Energies are electronic, with no zero-point energy unless they say so. The slab is Ni100, with its lowest 50 atoms held, in a cell of 1.32 nm² by 22.5 Å, with a dipole correction. Its k-mesh is 2×2 shifted for structures and 2×2 shifted for energies, which are extrapolated from a Gaussian smearing of 0.2 eV. Each energy had a search for lower electronic states. rev-vdW-DF2's also tested for a magnet, and the other methods have spin only where it found one. Wavenumbers are with the slab held still, so by the reduced mass the stretch of a bond to one of its atoms is too low, by up to about half where that atom is much the lighter. Reactants and products are each at their lowest found, and apart, from runs that aren't among those timed here. For a metal complex that any cycle doses, a whole silane, H2, O2, O3 and N2O, that is only among the forms in which it lands from the gas. Atoms count as bonded within 1.22 times the sum of their covalent radii plus 0.1 Å, and hollows of different stacking aren't told apart.", "search": "The learned potential PET-MAD began 18 scans and 40 guesses with the bonds half made, and refined the lowest, which it also tried at 24 other places. Another learned potential climbed from 32 copies of the lowest tops. DFT tried 4 of the lowest paths, and a lower one may exist. Moves between sites and conformers are taken to be faster than the step. One calculator jumped between all these structures, which is the likely cause of any warning on its trajectory's energy.", "known_errors": ["Against 15 barriers of small molecules on Ru, Rh, Ir and NiAl, derived from measurements (three are those of functionals that match molecular beams, one of them RPBE), the mean absolute error was 0.41 eV (46% of the mean size) in rev-vdW-DF2, 0.50 (55%) in r²SCAN+rVV10, 0.35 (39%) in optB88-vdW and 0.16 (18%) in RPBE. On average rev-vdW-DF2 put the 7 from the gas 0.56 eV (77%) too low, the 5 splittings on the surface 0.29 eV (31%) too low and the 3 recombinations 0.28 eV (22%) too high. In rev-vdW-DF2, 29 differences between them of over 0.2 eV (0.87 on average) were 58% off, and 86% had the right sign. So rev-vdW-DF2 missed our pass mark (0.2 eV and 25%, with differences under 50% off and 85% right in sign). RPBE met it. Trends between faces are barely tested. No measured case had a halogen, a precursor or a large ligand, or was on Mo or a silicide.", "In all 26 whole reactions that were checked against tabulated enthalpies (of metal halides, carbonyls and RuO₄), all four methods put the way from the gaseous precursor to the film too far uphill, by a mean 1.6 to 1.9 eV a molecule (47% to 57% of the mean size). Their spread doesn't show this error, and how it's shared among the steps is unknown.", "A random 162 steps were searched again on PET-MAD alone, about three times as hard and from another seed. In rev-vdW-DF2 its top was over 0.1 eV lower (about 14% of a typical barrier) in 24, and that much higher in 11. Only 10 of the lower ones were converged saddles that lead to the products, and those were at most 0.5 eV lower.", "As a test of the program alone, VASP made r²SCAN+rVV10 single points on the same structures for 1099 steps of smaller fragments without spin. Its barriers differed from our DFT code's by a mean 0.004 eV (0.6% of their mean size), and by at most 0.03."], "outcome": "The top is a saddle that was converged on DFT's forces, with a negative curvature along its mode. DFT relaxations from its two sides gave the structures before and after it. Those could stop at 0.05 eV/Å, so either may be a shelf and no true minimum.", "top_above_the_reactants_eV": {"rev-vdW-DF2": 0.85, "r²SCAN+rVV10": 0.44, "optB88-vdW": 0.79, "RPBE": 0.69, "range": "0.41 eV, 59% of their mean size (0.41 eV without RPBE)"}, "reaction_energy_eV": {"rev-vdW-DF2": -0.08, "r²SCAN+rVV10": -0.58, "optB88-vdW": -0.09, "RPBE": -0.09, "range": "0.50 eV, 238% of their mean size (0.50 eV without RPBE)", "signs": "agree"}, "rates": {"about": "By transition-state theory, at kT/h over the highest in free energy of the top and the two sides, with no tunnelling, diffusion or count of equivalent paths. Where two fragments meet, a constant is per site, and is to be multiplied by both coverages. The adsorbate's atoms vibrate harmonically on a rigid slab, with imaginary modes and those under 50 cm⁻¹ raised to that, which understates the entropy of what is loosely bound.", "°C": [200, 300, 400], "forward": {"rev-vdW-DF2_zero_point_change_to_the_top_eV": -0.15, "rev-vdW-DF2_prefactor_over_the_top_at_300_°C_per_s": "1.6e+13", "log10_rate_constant_per_s": {"rev-vdW-DF2": [5.6, 7.0, 8.0], "r²SCAN+rVV10": [10.0, 10.6, 11.0], "optB88-vdW": [6.2, 7.5, 8.4], "RPBE": [7.3, 8.4, 9.1], "range": [4.4, 3.6, 3.0], "range_without_RPBE": [4.4, 3.6, 3.0]}}, "backward": {"rev-vdW-DF2_zero_point_change_to_the_top_eV": -0.11, "rev-vdW-DF2_prefactor_over_the_top_at_300_°C_per_s": "3.4e+12", "log10_rate_constant_per_s": {"rev-vdW-DF2": [3.8, 5.3, 6.4], "r²SCAN+rVV10": [2.8, 4.5, 5.7], "optB88-vdW": [4.3, 5.8, 6.8], "RPBE": [5.4, 6.6, 7.5], "range": [2.6, 2.1, 1.8], "range_without_RPBE": [1.5, 1.3, 1.1]}}}, "in_rev-vdW-DF2": {"apart": {"Ni(acac)2*": "Ni to 2 Ni; C to 1 Ni (×4); O to 1 Ni (×3); C to 2 Ni", "O*": "O to 3 Ni", "Ni(CH3C(O)CHC(CH2)O)(acac)*": "Ni to 2 Ni; C to 1 Ni (×6); O to 1 Ni (×2); O to 2 Ni", "OH*": "O to 3 Ni"}, "along_the_path": {"before": {"eV_against_the_top_on_the_structures_mesh": -0.67, "parting_C2–H5_Å": 1.1, "forming_H5–O30_Å": 2.04, "bonded": "Ni to 2 Ni; C to 1 Ni (×4); O to 1 Ni (×2); O to 3 Ni"}, "top": {"eV_against_the_top_on_the_structures_mesh": 0.0, "parting_C2–H5_Å": 1.48, "forming_H5–O30_Å": 1.14, "bonded": "Ni to 3 Ni; O to 1 Ni (×2); C to 1 Ni (×4); O to 2 Ni; O to 3 Ni"}, "after": {"eV_against_the_top_on_the_structures_mesh": -0.07, "parting_C2–H5_Å": 1.92, "forming_H5–O30_Å": 1.0, "bonded": "Ni to 2 Ni; O to 1 Ni (×3); C to 1 Ni (×4); O to 3 Ni"}}, "at_the_top": {"bonds_to_the_slab_Å": {"Ni1–Ni(s)": [2.5, 2.54, 2.75], "O7–Ni(s)": [2.06], "C8–Ni(s)": [2.1], "C20–Ni(s)": [2.0], "O21–Ni(s)": [2.09, 2.15], "C22–Ni(s)": [2.08], "C24–Ni(s)": [2.1], "O29–Ni(s)": [2.02], "O30–Ni(s)": [1.92, 1.92, 1.93]}, "own_bonds_Å": {"C2–C6": 1.4, "Ni1–O7": 1.95, "C6–O7": 1.33, "C6–C8": 1.47, "C8–C10": 1.45, "C10–C11": 1.51, "Ni1–O15": 1.93, "C10–O15": 1.27, "C16–C20": 1.51, "Ni1–O21": 2.01, "C20–O21": 1.37, "C20–C22": 1.46, "C22–C24": 1.45, "C24–C25": 1.51, "Ni1–O29": 1.98, "C24–O29": 1.35, "H5–O30": 1.14}, "bader_charge_e": -1.62, "bader_charges_e": {"Ni1": 0.88, "C2": -0.16, "C6": 0.62, "O7": -1.09, "C8": -0.14, "C10": 0.79, "C11": 0.0, "O15": -1.11, "C16": 0.03, "C20": 0.46, "O21": -1.04, "C22": -0.12, "C24": 0.53, "C25": 0.02, "O29": -1.05, "O30": -1.03}, "work_function_eV": {"clean": 5.34, "with_it": 4.24}, "d_band_centre_of_the_bonded_atoms_when_clean_eV": -1.46, "moment_of_the_cell_μB": {"clean": 64.57, "with_it": 64.26}, "largest_move_of_a_slab_atom_Å": 0.2, "wavenumbers_cm-1": "892i 63 68 81 99 102 126 144 150 154 162 171 188 200 219 225 230 238 244 258 263 267 297 320 326 333 371 381 386 404 449 459 501 533 540 562 577 620 630 644 678 808 831 837 876 904 908 938 944 978 985 986 993 999 1000 1085 1144 1155 1168 1188 1218 1243 1270 1305 1334 1340 1345 1379 1382 1397 1405 1408 1418 1420 1420 1464 1514 2902 2904 2924 2957 2980 2992 3012 3020 3022 3023 3030 3030 3114", "structure_Å": "Ni1 0.00 0.00 2.09; C2 2.60 -2.91 3.31; H3 2.42 -3.80 3.91; H4 3.34 -2.19 3.69; H5 3.44 -3.48 2.22; C6 1.53 -2.38 2.59; O7 1.59 -1.13 2.14; C8 0.32 -3.17 2.28; H9 0.41 -4.23 2.57; C10 -0.95 -2.60 2.69; C11 -2.03 -3.52 3.19; H12 -3.02 -3.13 2.92; H13 -1.96 -3.56 4.29; H14 -1.91 -4.54 2.79; O15 -1.18 -1.35 2.79; C16 2.33 3.24 2.94; H17 3.33 2.89 2.65; H18 2.10 2.85 3.95; H19 2.33 4.34 2.98; C20 1.29 2.74 1.96; O21 1.38 1.40 1.69; C22 -0.04 3.34 2.01; H23 -0.04 4.36 2.43; C24 -1.31 2.66 2.11; C25 -2.42 3.34 2.88; H26 -2.33 3.04 3.94; H27 -3.40 3.01 2.52; H28 -2.35 4.44 2.81; O29 -1.46 1.32 2.03; O30 3.98 -3.83 1.28; Ni(s) 1.55 -1.05 0.08; Ni(s) 0.35 1.13 -0.11; Ni(s) -0.94 -1.01 -0.04; Ni(s) 0.25 -3.19 0.19; Ni(s) 1.53 3.37 0.07; Ni(s) 2.78 1.19 0.07; Ni(s) -0.96 3.33 0.14; Ni(s) -2.16 1.14 0.14; Ni(s) 3.97 -5.30 0.04; Ni(s) 2.76 -3.15 -0.05; Ni(s) 5.28 -3.08 0.08"}}, "notes": ["Whatever has over nine atoms other than H is in a wider cell than the rest. Each energy is taken against its own cell's clean slab."], "doubts": ["Some of these results are doubtful; see the notes after them."], "notes_on_the_results": {"doubts": ["Ni(acac)2* changes the cell's moment by -2.3 μB in rev-vdW-DF2, but by +0.5 in r²SCAN+rVV10, so their magnetic states may differ.", "Ni(CH3C(O)CHC(CH2)O)(acac)* changes the cell's moment by -1.1 μB in rev-vdW-DF2, but by +1.0 in r²SCAN+rVV10, so their magnetic states may differ."]}, "run_times": ["a search for a fragment's poses with the learned potential PET-MAD (129 atoms): 4,428 s on 16 vCPUs (Intel Xeon).", "a search for a step's saddles with the learned potential PET-MAD (130 atoms): 1,791 s on 16 vCPUs (Intel Xeon).", "rev-vdW-DF2 search for a saddle and its ends in our DFT code, with the learned potential PET-MAD choosing the steps, 2 runs (130 atoms): 1,899 to 6,509 s each on 16 vCPUs (AMD EPYC, Intel Xeon).", "rev-vdW-DF2 relaxation of a slab in our DFT code (100 atoms): 535 s on 16 vCPUs (Intel Xeon).", "rev-vdW-DF2 single point on a slab in our DFT code, with a search for lower electronic states, 3 runs (100 to 130 atoms): 277 to 627 s each on 16 vCPUs (AMD EPYC, Intel Xeon).", "r²SCAN+rVV10 single point on a slab in our DFT code, with a search for lower electronic states, 2 runs (100 to 130 atoms): 543 to 817 s each on 16 vCPUs (AMD EPYC).", "optB88-vdW single point on a slab in our DFT code, with a search for lower electronic states, 2 runs (100 to 130 atoms): 272 to 287 s each on 16 vCPUs (AMD EPYC).", "RPBE single point on a slab in our DFT code, with a search for lower electronic states, 2 runs (100 to 130 atoms): 229 to 292 s each on 16 vCPUs (AMD EPYC).", "searches for saddles and their ends with a learned potential, and not DFT (130 atoms): 29 s on one shared H100.", "rev-vdW-DF2 force constants of an adsorbate by finite differences in our DFT code, 5 runs (130 atoms): 1,712 to 6,987 s each on 16 vCPUs (AMD EPYC, Intel Xeon)."]}